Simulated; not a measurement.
{"formula": "ScZr2Fe", "space_group": "Pnma", "property": "altermagnetism and spin splitting", "method": {"name": "r²SCAN", "program": "dft", "known_error": "Its classing of a given order agreed with a second analysis for all 137 antiferromagnets in our tests, so it is as sure as the calculated order and structure."}, "notes": ["The remaining notes are on the crystal's structure and ground state.", "r²SCAN puts the magnetic metals Cr, Fe and Co too low in energy beside many of their compounds, so one that has been made can seem unstable, most of all where that element is among its competing phases.", "r²SCAN can give a metal moments that are too large, or that the real one lacks, and can choose the wrong order."], "structure": {"cell": {"a": 6.359, "b": 8.871, "c": 5.797}, "sites": [["Sc", "4c", 0.0329, 0.25, 0.1323], ["Zr", "8d", 0.1772, 0.0617, 0.6768], ["Fe", "4c", 0.391, 0.25, 0.9345]], "relaxed_in": "r²SCAN", "starting_structure": "a calculated one from the Alexandria database"}, "values": {"is_altermagnet": false, "largest_spin_moment_within_a_sphere_μB": 1.48, "best_other_order_less_best_altermagnet_meV_per_magnetic_atom": -9.3}, "ground_state": {"method": "r²SCAN", "program": "dft", "energy_above_hull_meV_per_atom": 144, "magnetic_order": "antiferromagnetic"}, "notes_on_the_results": {"notes": ["In the calculated order, spins are opposed in all of the Fe–Fe pairs at 3.83 Å and in all at 4.71 Å. The real crystal's pattern can be another.", "It isn't an altermagnet, since an inversion takes one spin's atoms to the other's, which makes the two spins' bands the same at every k-point. Of the orders that were searched, the best altermagnet lies 9.3 meV per Fe higher. That compares the best order of each sort on the structure and k-points of the search's rougher runs, and so leaves out what each gains by relaxing."]}}